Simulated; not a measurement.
{"material": "PdAs₂ on GaN(000-1)", "family": "contacts to nitride semiconductors", "design": {"semiconductor": "GaN", "face": "(000-1)", "contact": "PdAs2"}, "name": "PdAs₂ on GaN(000-1)", "semiconductor": "GaN", "semiconductor_face": "(000-1)", "contact": "PdAs2", "contact_structure": "relaxed from COD 9012346", "contact_space_group": "Pa-3", "spin": "none, so any magnetic order is left out", "terminating_element": null, "segregated_element": null, "method": "Periodic cells of alternating semiconductor and contact, each with two interfaces and its own orientation of the contact, which takes the strain. The learned potential PET-MAD chose each cell's endings and arrangement. Our DFT code then relaxed all but the semiconductor's middle in r²SCAN (PAW, 480 eV). A barrier joins r²SCAN's Fermi level to the bulk's HSE06 band edges through the electrostatic potential in that middle, with spin–orbit coupling in the valence edge. It is the named face's, and the interface energy is the mean of that face's and the opposite one's. The interface energy is against the bulk semiconductor and the strained contact, whose strain energy is the learned potential's, at the chemical potentials given, which are in the middle of any range that is left free, and against the pure element for any added atoms. That with no reservoir has each cell at the potentials that favour it least, of those that the two crystals allow. A relaxation has settled once its forces are under 0.12 eV/Å and the next step promises under 0.03 eV, or once they are under 0.35 eV/Å and two steps have gained under 0.03 eV.", "check_against_measurements": {"summary": "This method failed its comparison with measurements on such contacts. Against published electron barriers of 13 contacts on GaN and AlN, it was 1.16 eV off (root mean square), though studies of n-type and p-type layers differ by more than that among themselves. Within one study, the difference between two contacts was 1.00 eV off, which is worse than the 0.42 eV of predicting none. AlGaN₂, BN, most compounds and interface energies are unchecked. That comparison came before the search was made to favour stoichiometric faces, and a rerun of most of its cases was still worse than predicting none. The calculated gaps of GaN and AlN are 3.15 and 5.61 eV, against a measured 3.43 (Liu et al., MRS Proceedings) and 6.02 (Physical Review B 82, 075208, 2010). So these values are this method's, and aren't known to be a real contact's.", "properties": {}}, "notes": ["on this polar face the barrier is rough, as the potential's slope in the semiconductor's middle is followed in a straight line to the face", "arsenic's chemical potential is against its layers as r²SCAN relaxed them, which lie much further apart than in grey arsenic", "every interface is clean and at 0 K; the search lets the outer 3 to 4 Å of each crystal mix, which for a reactive metal can take up most or all of the contact, as that may be only 11 Å thick", "the search is short and can miss the lowest arrangement, and the barriers have no image lowering or band bending", "the k-mesh is shifted to leave out the zone's centre, so states at a band's very edge aren't sampled; a negative barrier means that the Fermi level lies in the band, and its size is rough", "VASP supplied the band edges' small steps from the k-mesh to the true extrema, and the spin–orbit shift", "in choosing the cells, any more or less N than a stoichiometric face has was priced at whichever end of the semiconductor's range of chemical potentials favours it least", "the search could add or remove outer atoms, so the element that meets the contact needn't be the one that usually ends this face"], "electron_barrier_eV": 2.39, "hole_barrier_eV": 0.76, "hse06_band_gap_eV": 3.15, "interface_energy_J_per_m2": 1.79, "interface_energy_with_no_reservoir_J_per_m2": 1.79, "values_are": "means over the cells", "cells_without_a_result": 0, "barrier_standard_error_eV": 0.19, "barrier_standard_error_is": "from the 0.27 eV by which such a contact's cells usually scatter", "chemical_potentials_against_the_elements_eV": {"Ga": -0.65, "N": -0.65, "Pd": -0.52, "As": -0.26}, "cells": [{"contact_face": "(111)", "contact_strains_percent": [-1.0, -1.0], "area_angstrom2": 61.6, "formula": "As32Ga63N63Pd16", "electron_barrier_eV": 2.53, "hole_barrier_eV": 0.62, "interface_energy_J_per_m2": 1.81, "rough_electron_barrier_at_the_opposite_face_eV": 0.73, "k_mesh": [4, 4, 1], "largest_force_eV_per_angstrom": 0.064, "relaxation_settled": true, "thickest_mixed_layer_angstrom": 0.0, "contact_atoms": 48, "contact_atoms_over_3.6_angstrom_from_the_semiconductors": 32, "structure_from_the_learned_potential": {"lattice_angstrom": [[-7.971, -2.761, 0.0], [-1.594, -8.284, 0.0], [-3.223, 0.01, 38.048]], "species": ["As", "Pd", "Pd", "Pd", "Pd", "As", "As", "As", "As", "As", "As", "Ga", "Ga", "Ga", "Ga", "Ga", "Ga", "N", "N", "Ga", "N", "N", "N", "N", "N", "Ga", "Ga", "Ga", "Ga", "Ga", "Ga", "Ga", "N", "N", "N", "N", "N", "N", "N", "Ga", "Ga", "Ga", "Ga", "Ga", "Ga", "Ga", "N", "N", "N", "N", "N", "N", "N", "Ga", "Ga", "Ga", "Ga", "Ga", "Ga", "Ga", "N", "N", "N", "N", "N", "N", "N", "Ga", "Ga", "Ga", "Ga", "Ga", "Ga", "Ga", "N", "N", "N", "N", "N", "N", "N", "Ga", "Ga", "Ga", "Ga", "Ga", "Ga", "Ga", "N", "N", "N", "N", "N", "N", "N", "Ga", "Ga", "Ga", "Ga", "Ga", "Ga", "Ga", "N", "N", "N", "N", "N", "N", "N", "Ga", "Ga", "Ga", "Ga", "Ga", "Ga", "Ga", "N", "N", "N", "N", "N", "N", "N", "Ga", "Ga", "Ga", "Ga", "Ga", "Ga", "Ga", "N", "N", "N", "N", "N", "N", "N", "As", "Pd", "Pd", "Pd", "Pd", "As", "As", "As", "As", "As", "As", "As", "As", "Pd", "Pd", "Pd", "Pd", "As", "As", "As", "As", "As", "As", "As", "As", "Pd", "Pd", "Pd", "Pd", "As", "As", "As", "As", "As", "As", "As", "As"], "cartesian_positions_angstrom": [[-6.302, -5.64, -13.744], [-0.634, -2.284, -14.826], [-4.788, -3.737, -14.857], [-5.574, -7.907, -14.81], [-1.62, -6.365, -14.746], [-3.155, -4.973, -13.309], [-0.332, -0.124, -13.297], [-7.596, -8.588, -13.29], [-5.563, -2.634, -12.898], [-4.374, -8.792, -12.907], [-1.928, -2.884, -12.895], [-3.194, -5.505, -10.752], [-7.953, -8.297, -10.738], [-1.604, -8.283, -10.729], [-4.79, -2.764, -10.604], [-4.784, -8.307, -10.583], [-1.574, -2.777, -10.537], [-3.182, -7.338, -10.069], [-1.578, -4.646, -10.058], [-6.364, -5.529, -10.891], [-6.384, -7.341, -10.103], [-4.8, -4.631, -10.094], [-8.004, -10.113, -10.029], [-7.922, -4.602, -10.094], [-3.196, -1.868, -9.956], [-3.182, -7.354, -8.089], [-1.588, -4.624, -8.078], [-7.982, -10.121, -8.072], [-3.196, -1.851, -8.014], [-6.384, -7.352, -8.108], [-4.789, -4.62, -8.107], [-7.945, -4.599, -8.1], [-6.373, -5.528, -7.47], [-1.573, -2.77, -7.478], [-4.787, -8.271, -7.475], [-3.192, -5.519, -7.468], [-4.8, -2.782, -7.462], [-1.602, -8.289, -7.468], [-7.961, -8.284, -7.463], [-7.966, -8.283, -5.498], [-6.375, -5.524, -5.504], [-4.788, -2.769, -5.496], [-4.784, -8.277, -5.503], [-3.189, -5.521, -5.501], [-1.584, -2.765, -5.503], [-0.002, -0.002, -5.5], [-1.593, -4.605, -4.88], [-7.968, -4.603, -4.878], [-7.974, -10.126, -4.879], [-6.377, -7.362, -4.876], [-4.784, -4.607, -4.876], [-3.187, -1.842, -4.889], [-3.189, -7.363, -4.88], [-1.594, -4.602, -2.917], [-7.971, -4.602, -2.917], [-7.971, -10.125, -2.917], [-6.377, -7.363, -2.917], [-4.783, -4.602, -2.917], [-3.188, -1.841, -2.917], [-3.188, -7.363, -2.917], [-7.971, -8.284, -2.277], [-6.377, -5.522, -2.277], [-4.783, -2.761, -2.277], [-4.783, -8.284, -2.277], [-3.188, -5.522, -2.277], [-1.594, -2.761, -2.277], [0.0, 0.0, -2.277], [-7.971, -8.284, -0.32], [-6.377, -5.522, -0.32], [-4.783, -2.761, -0.32], [-4.783, -8.284, -0.32], [-3.188, -5.522, -0.32], [-1.594, -2.761, -0.32], [0.0, 0.0, -0.32], [-1.594, -4.602, 0.32], [-7.971, -4.602, 0.32], [-7.971, -10.125, 0.32], [-6.377, -7.363, 0.32], [-4.783, -4.602, 0.32], [-3.188, -1.841, 0.32], [-3.188, -7.363, 0.32], [-1.594, -4.602, 2.277], [-7.971, -4.602, 2.277], [-7.971, -10.125, 2.277], [-6.377, -7.363, 2.277], [-4.783, -4.602, 2.277], [-3.188, -1.841, 2.277], [-3.188, -7.363, 2.277], [-7.971, -8.284, 2.917], [-6.377, -5.522, 2.917], [-4.783, -2.761, 2.917], [-4.783, -8.284, 2.917], [-3.188, -5.522, 2.917], [-1.594, -2.761, 2.917], [0.0, 0.0, 2.917], [-7.97, -8.279, 4.878], [-6.378, -5.52, 4.874], [-4.78, -2.76, 4.878], [-4.782, -8.283, 4.874], [-3.186, -5.519, 4.874], [-1.594, -2.758, 4.875], [-0.002, 0.002, 4.878], [-1.594, -4.597, 5.506], [-7.974, -4.602, 5.507], [-7.971, -10.122, 5.498], [-6.373, -7.36, 5.498], [-4.783, -4.604, 5.498], [-3.186, -1.84, 5.506], [-3.192, -7.359, 5.498], [-7.971, -10.121, 7.46], [-4.782, -4.62, 7.464], [-3.207, -7.351, 7.464], [-6.359, -7.349, 7.464], [-1.596, -4.589, 7.476], [-7.978, -4.606, 7.477], [-3.178, -1.84, 7.477], [-7.955, -8.271, 8.055], [-1.612, -8.272, 8.056], [-4.783, -2.777, 8.055], [-3.179, -5.516, 8.095], [-6.385, -5.513, 8.097], [-4.786, -8.291, 8.097], [-1.595, -2.758, 8.136], [-7.898, -8.199, 10.003], [-4.748, -2.859, 10.003], [-1.701, -8.256, 10.005], [-3.169, -5.526, 10.098], [-6.376, -5.496, 10.1], [-4.802, -8.29, 10.1], [-1.593, -2.757, 10.144], [-7.971, -10.12, 10.466], [-3.245, -7.346, 10.709], [-4.763, -4.649, 10.711], [-6.342, -7.316, 10.712], [-1.542, -4.635, 10.678], [-3.245, -1.863, 10.678], [-7.964, -4.535, 10.678], [-7.968, -10.122, 12.312], [-4.773, -6.443, 12.489], [-8.859, -7.79, 12.71], [-7.942, -3.777, 12.712], [-3.907, -2.233, 12.711], [-1.587, -2.758, 13.25], [-5.256, -8.402, 13.919], [-2.839, -5.88, 13.921], [-6.23, -5.049, 13.919], [-7.529, -8.039, 14.755], [-4.782, -3.262, 14.755], [-2.018, -8.029, 14.757], [-1.588, -2.76, 15.643], [-7.149, -5.98, 16.142], [-3.991, -8.732, 16.143], [-3.186, -4.617, 16.144], [-7.963, -10.124, 16.11], [-4.776, -6.443, 16.697], [-6.847, -3.893, 17.49], [-1.531, -5.925, 17.489], [-5.949, -9.512, 17.496], [-8.013, -6.967, 18.306], [-1.111, -0.703, 18.308], [-3.607, -3.379, 18.309], [-4.783, -6.442, 19.127], [-2.394, -6.888, 19.666], [-5.579, -4.15, 19.672], [-6.363, -8.289, 19.681], [-1.583, -2.762, 19.673], [-7.968, -10.126, 20.124], [-2.071, -4.796, 21.074], [-3.088, -1.311, 21.066], [-7.559, -4.947, 21.059], [-3.251, -7.833, 21.855], [-4.301, -4.351, 21.87], [-6.818, -7.083, 21.884], [-7.983, -10.184, 22.518]]}, "structure_relaxed_in_r2scan": {"lattice_angstrom": [[-7.971, -2.761, 0.0], [-1.594, -8.284, 0.0], [-3.222, 0.027, 38.027]], "species": ["As", "Pd", "Pd", "Pd", "Pd", "As", "As", "As", "As", "As", "As", "Ga", "Ga", "Ga", "Ga", "Ga", "Ga", "N", "N", "Ga", "N", "N", "N", "N", "N", "Ga", "Ga", "Ga", "Ga", "Ga", "Ga", "Ga", "N", "N", "N", "N", "N", "N", "N", "Ga", "Ga", "Ga", "Ga", "Ga", "Ga", "Ga", "N", "N", "N", "N", "N", "N", "N", "Ga", "Ga", "Ga", "Ga", "Ga", "Ga", "Ga", "N", "N", "N", "N", "N", "N", "N", "Ga", "Ga", "Ga", "Ga", "Ga", "Ga", "Ga", "N", "N", "N", "N", "N", "N", "N", "Ga", "Ga", "Ga", "Ga", "Ga", "Ga", "Ga", "N", "N", "N", "N", "N", "N", "N", "Ga", "Ga", "Ga", "Ga", "Ga", "Ga", "Ga", "N", "N", "N", "N", "N", "N", "N", "Ga", "Ga", "Ga", "Ga", "Ga", "Ga", "Ga", "N", "N", "N", "N", "N", "N", "N", "Ga", "Ga", "Ga", "Ga", "Ga", "Ga", "Ga", "N", "N", "N", "N", "N", "N", "N", "As", "Pd", "Pd", "Pd", "Pd", "As", "As", "As", "As", "As", "As", "As", "As", "Pd", "Pd", "Pd", "Pd", "As", "As", "As", "As", "As", "As", "As", "As", "Pd", "Pd", "Pd", "Pd", "As", "As", "As", "As", "As", "As", "As", "As"], "cartesian_positions_angstrom": [[-6.319, -5.638, -13.736], [-0.648, -2.286, -14.846], [-4.767, -3.773, -14.878], [-5.586, -7.908, -14.829], [-1.602, -6.377, -14.736], [-3.133, -4.975, -13.303], [-0.288, -0.097, -13.246], [-7.581, -8.624, -13.292], [-5.51, -2.665, -12.917], [-4.369, -8.767, -12.936], [-1.921, -2.862, -12.909], [-3.198, -5.505, -10.757], [-7.952, -8.296, -10.755], [-1.613, -8.27, -10.732], [-4.788, -2.767, -10.618], [-4.793, -8.312, -10.609], [-1.578, -2.77, -10.55], [-3.197, -7.337, -10.064], [-1.579, -4.641, -10.062], [-6.364, -5.523, -10.9], [-6.386, -7.338, -10.102], [-4.798, -4.63, -10.084], [-8.0, -10.11, -10.034], [-7.927, -4.596, -10.091], [-3.198, -1.865, -9.952], [-3.188, -7.353, -8.098], [-1.59, -4.623, -8.093], [-7.985, -10.118, -8.086], [-3.198, -1.849, -8.024], [-6.387, -7.348, -8.122], [-4.792, -4.62, -8.116], [-7.945, -4.597, -8.112], [-6.376, -5.526, -7.464], [-1.574, -2.77, -7.474], [-4.791, -8.269, -7.47], [-3.192, -5.518, -7.466], [-4.803, -2.78, -7.459], [-1.604, -8.286, -7.467], [-7.962, -8.281, -7.463], [-7.968, -8.284, -5.503], [-6.377, -5.524, -5.505], [-4.791, -2.77, -5.5], [-4.786, -8.276, -5.505], [-3.19, -5.521, -5.504], [-1.585, -2.764, -5.506], [-0.005, -0.002, -5.505], [-1.593, -4.603, -4.88], [-7.969, -4.602, -4.878], [-7.974, -10.126, -4.878], [-6.378, -7.363, -4.875], [-4.784, -4.607, -4.875], [-3.188, -1.842, -4.889], [-3.19, -7.362, -4.879], [-1.594, -4.602, -2.917], [-7.971, -4.602, -2.917], [-7.971, -10.125, -2.917], [-6.377, -7.363, -2.917], [-4.783, -4.602, -2.917], [-3.188, -1.841, -2.917], [-3.188, -7.363, -2.917], [-7.971, -8.284, -2.277], [-6.377, -5.522, -2.277], [-4.783, -2.761, -2.277], [-4.783, -8.284, -2.277], [-3.188, -5.522, -2.277], [-1.594, -2.761, -2.277], [0.0, 0.0, -2.277], [-7.971, -8.284, -0.32], [-6.377, -5.522, -0.32], [-4.783, -2.761, -0.32], [-4.783, -8.284, -0.32], [-3.188, -5.522, -0.32], [-1.594, -2.761, -0.32], [0.0, 0.0, -0.32], [-1.594, -4.602, 0.32], [-7.971, -4.602, 0.32], [-7.971, -10.125, 0.32], [-6.377, -7.363, 0.32], [-4.783, -4.602, 0.32], [-3.188, -1.841, 0.32], [-3.188, -7.363, 0.32], [-1.594, -4.602, 2.277], [-7.971, -4.602, 2.277], [-7.971, -10.125, 2.277], [-6.377, -7.363, 2.277], [-4.783, -4.602, 2.277], [-3.188, -1.841, 2.277], [-3.188, -7.363, 2.277], [-7.971, -8.284, 2.917], [-6.377, -5.522, 2.917], [-4.783, -2.761, 2.917], [-4.783, -8.284, 2.917], [-3.188, -5.522, 2.917], [-1.594, -2.761, 2.917], [0.0, 0.0, 2.917], [-7.97, -8.279, 4.883], [-6.378, -5.52, 4.878], [-4.78, -2.762, 4.882], [-4.782, -8.284, 4.878], [-3.186, -5.52, 4.878], [-1.593, -2.76, 4.878], [-0.002, 0.001, 4.883], [-1.594, -4.596, 5.507], [-7.974, -4.602, 5.508], [-7.97, -10.123, 5.498], [-6.372, -7.359, 5.497], [-4.782, -4.606, 5.498], [-3.184, -1.842, 5.507], [-3.192, -7.359, 5.498], [-7.969, -10.122, 7.46], [-4.78, -4.621, 7.461], [-3.207, -7.35, 7.463], [-6.357, -7.348, 7.461], [-1.595, -4.59, 7.476], [-7.976, -4.605, 7.477], [-3.179, -1.841, 7.476], [-7.951, -8.27, 8.054], [-1.611, -8.269, 8.055], [-4.782, -2.78, 8.056], [-3.178, -5.516, 8.099], [-6.382, -5.512, 8.103], [-4.786, -8.291, 8.098], [-1.593, -2.758, 8.141], [-7.9, -8.2, 9.998], [-4.746, -2.857, 10.001], [-1.697, -8.258, 10.0], [-3.156, -5.53, 10.1], [-6.382, -5.488, 10.104], [-4.801, -8.299, 10.098], [-1.589, -2.756, 10.148], [-7.966, -10.12, 10.462], [-3.246, -7.352, 10.709], [-4.756, -4.654, 10.72], [-6.338, -7.313, 10.713], [-1.533, -4.635, 10.678], [-3.246, -1.869, 10.68], [-7.964, -4.527, 10.682], [-7.968, -10.116, 12.304], [-4.779, -6.44, 12.465], [-8.832, -7.775, 12.726], [-7.966, -3.746, 12.734], [-3.91, -2.252, 12.728], [-1.583, -2.747, 13.269], [-5.231, -8.414, 13.919], [-2.838, -5.844, 13.911], [-6.268, -5.059, 13.915], [-7.508, -8.048, 14.765], [-4.818, -3.272, 14.768], [-2.022, -7.987, 14.775], [-1.591, -2.754, 15.656], [-7.154, -5.981, 16.151], [-3.988, -8.728, 16.153], [-3.197, -4.611, 16.143], [-7.969, -10.12, 16.129], [-4.779, -6.438, 16.684], [-6.858, -3.882, 17.503], [-1.533, -5.914, 17.496], [-5.955, -9.517, 17.498], [-8.006, -6.961, 18.317], [-1.127, -0.704, 18.317], [-3.608, -3.379, 18.312], [-4.784, -6.445, 19.129], [-2.398, -6.887, 19.661], [-5.579, -4.151, 19.658], [-6.366, -8.286, 19.678], [-1.585, -2.766, 19.669], [-7.976, -10.125, 20.113], [-2.059, -4.79, 21.056], [-3.09, -1.319, 21.042], [-7.562, -4.946, 21.029], [-3.248, -7.846, 21.843], [-4.292, -4.358, 21.842], [-6.814, -7.072, 21.872], [-7.973, -10.182, 22.498]]}}, {"contact_face": "(111)", "contact_strains_percent": [-1.0, -1.0], "area_angstrom2": 61.6, "formula": "As32Ga63N63Pd16", "electron_barrier_eV": 2.25, "hole_barrier_eV": 0.9, "interface_energy_J_per_m2": 1.78, "rough_electron_barrier_at_the_opposite_face_eV": 0.69, "k_mesh": [4, 4, 1], "largest_force_eV_per_angstrom": 0.107, "relaxation_settled": true, "thickest_mixed_layer_angstrom": 0.0, "contact_atoms": 48, "contact_atoms_over_3.6_angstrom_from_the_semiconductors": 33, "structure_from_the_learned_potential": {"lattice_angstrom": [[6.377, 5.523, 0.0], [-7.971, 2.761, 0.0], [0.386, -1.425, 38.426]], "species": ["As", "Pd", "Pd", "Pd", "Pd", "As", "As", "As", "As", "As", "As", "Ga", "Ga", "Ga", "Ga", "Ga", "Ga", "Ga", "N", "N", "N", "N", "N", "N", "N", "Ga", "Ga", "Ga", "Ga", "Ga", "Ga", "Ga", "N", "N", "N", "N", "N", "N", "N", "Ga", "Ga", "Ga", "Ga", "Ga", "Ga", "Ga", "N", "N", "N", "N", "N", "N", "N", "Ga", "Ga", "Ga", "Ga", "Ga", "Ga", "Ga", "N", "N", "N", "N", "N", "N", "N", "Ga", "Ga", "Ga", "Ga", "Ga", "Ga", "Ga", "N", "N", "N", "N", "N", "N", "N", "Ga", "Ga", "Ga", "Ga", "Ga", "Ga", "Ga", "N", "N", "N", "N", "N", "N", "N", "Ga", "Ga", "Ga", "Ga", "Ga", "Ga", "Ga", "N", "N", "N", "N", "N", "N", "N", "Ga", "Ga", "Ga", "Ga", "Ga", "Ga", "Ga", "N", "N", "N", "N", "N", "N", "N", "Ga", "Ga", "Ga", "Ga", "Ga", "Ga", "Ga", "N", "N", "N", "N", "N", "N", "N", "As", "As", "Pd", "Pd", "Pd", "Pd", "As", "As", "As", "As", "As", "As", "As", "Pd", "Pd", "Pd", "Pd", "As", "As", "As", "As", "As", "As", "As", "As", "Pd", "Pd", "Pd", "Pd", "As", "As", "As", "As", "As", "As", "As", "As"], "cartesian_positions_angstrom": [[-3.625, 1.565, -14.554], [-5.29, 3.352, -15.102], [-1.227, 2.032, -15.084], [1.994, 4.743, -15.043], [-1.958, 6.23, -14.916], [-0.667, 0.028, -13.453], [-0.018, 5.288, -13.376], [-3.212, 5.073, -13.069], [-1.463, 3.351, -13.032], [3.331, 5.315, -12.995], [-5.419, 4.048, -12.74], [0.019, 5.531, -10.811], [-0.034, 0.002, -10.777], [3.158, 5.52, -10.59], [-4.81, 2.808, -10.685], [-1.573, 2.772, -10.634], [1.643, 2.688, -10.704], [-3.158, 5.511, -10.654], [-1.565, 6.451, -10.107], [1.568, 6.478, -10.096], [0.067, 3.686, -10.106], [-1.6, 0.922, -10.063], [-3.181, 3.667, -10.012], [3.201, 3.657, -10.041], [-6.451, 3.645, -9.986], [-1.584, 6.444, -8.113], [1.578, 6.456, -8.101], [0.025, 3.685, -8.108], [-1.587, 0.918, -8.077], [-3.188, 3.673, -8.06], [3.19, 3.666, -8.068], [-6.403, 3.67, -8.051], [-0.0, 5.52, -7.485], [3.177, 5.525, -7.49], [-1.574, 2.762, -7.477], [-3.175, 5.522, -7.473], [-4.79, 2.76, -7.458], [6.36, 5.503, -7.451], [1.595, 2.756, -7.456], [-4.783, 2.759, -5.494], [-3.182, 5.524, -5.503], [-1.586, 2.762, -5.505], [-0.0, 5.522, -5.51], [-0.005, -0.007, -5.492], [1.594, 2.762, -5.494], [3.185, 5.525, -5.51], [-6.38, 3.68, -4.877], [3.192, 3.683, -4.882], [-3.186, 3.68, -4.883], [-1.591, 6.438, -4.875], [-1.599, 0.92, -4.881], [0.001, 3.684, -4.878], [1.592, 6.439, -4.88], [-6.377, 3.682, -2.917], [3.188, 3.682, -2.917], [-3.188, 3.682, -2.917], [-1.594, 6.443, -2.917], [-1.594, 0.92, -2.917], [0.0, 3.682, -2.917], [1.594, 6.443, -2.917], [-4.783, 2.761, -2.277], [-3.188, 5.522, -2.277], [-1.594, 2.761, -2.277], [0.0, 5.522, -2.277], [0.0, 0.0, -2.277], [1.594, 2.761, -2.277], [3.188, 5.522, -2.277], [-4.783, 2.761, -0.32], [-3.188, 5.522, -0.32], [-1.594, 2.761, -0.32], [0.0, 5.522, -0.32], [0.0, 0.0, -0.32], [1.594, 2.761, -0.32], [3.188, 5.522, -0.32], [-6.377, 3.682, 0.32], [3.188, 3.682, 0.32], [-3.188, 3.682, 0.32], [-1.594, 6.443, 0.32], [-1.594, 0.92, 0.32], [0.0, 3.682, 0.32], [1.594, 6.443, 0.32], [-6.377, 3.682, 2.277], [3.188, 3.682, 2.277], [-3.188, 3.682, 2.277], [-1.594, 6.443, 2.277], [-1.594, 0.92, 2.277], [0.0, 3.682, 2.277], [1.594, 6.443, 2.277], [-4.783, 2.761, 2.917], [-3.188, 5.522, 2.917], [-1.594, 2.761, 2.917], [0.0, 5.522, 2.917], [0.0, 0.0, 2.917], [1.594, 2.761, 2.917], [3.188, 5.522, 2.917], [-4.781, 2.76, 4.874], [-3.186, 5.526, 4.874], [-1.595, 2.76, 4.871], [0.004, 5.529, 4.87], [-0.002, 0.0, 4.874], [1.594, 2.764, 4.875], [3.189, 5.532, 4.871], [-6.378, 3.679, 5.5], [3.188, 3.692, 5.493], [-3.187, 3.682, 5.498], [-1.588, 6.442, 5.506], [-1.594, 0.921, 5.517], [-0.006, 3.689, 5.498], [1.595, 6.443, 5.52], [-0.019, 3.698, 7.45], [-6.38, 3.665, 7.456], [3.191, 3.716, 7.448], [-3.183, 3.688, 7.456], [-1.585, 6.435, 7.468], [-1.596, 0.915, 7.486], [1.606, 6.441, 7.49], [1.582, 2.766, 8.015], [-3.203, 5.534, 8.046], [-4.772, 2.771, 8.088], [-1.591, 2.761, 8.101], [-1.593, 8.267, 8.101], [0.011, 5.522, 8.132], [3.19, 5.535, 8.15], [1.604, 2.796, 9.924], [-3.226, 5.544, 10.005], [-4.693, 2.787, 10.051], [-1.634, 2.731, 10.073], [-1.65, 8.195, 10.077], [-0.002, 5.598, 10.122], [3.182, 5.55, 10.181], [-6.387, 3.695, 10.524], [3.125, 3.676, 10.633], [-3.137, 3.742, 10.673], [0.014, 3.659, 10.665], [-1.638, 6.369, 10.71], [-1.547, 0.917, 10.73], [1.586, 6.519, 10.751], [-6.327, 3.799, 12.38], [0.03, 3.558, 12.546], [-2.322, 4.969, 12.523], [2.73, 3.279, 12.728], [-4.819, 1.805, 12.855], [-0.844, 0.929, 12.88], [3.22, 5.631, 13.369], [-2.015, 6.858, 14.058], [-3.372, 3.443, 14.113], [0.267, 7.148, 14.932], [-4.855, 5.16, 14.967], [-0.387, 1.935, 15.047], [3.147, 5.63, 15.778], [0.769, 5.182, 16.367], [-3.232, 6.549, 16.315], [-2.436, 2.428, 16.321], [-6.445, 3.763, 16.31], [-1.608, 4.73, 16.812], [-1.703, 7.986, 17.666], [-4.463, 3.03, 17.679], [1.22, 3.122, 17.685], [1.195, 6.408, 18.519], [3.466, 3.527, 18.48], [-1.6, 1.425, 18.478], [-1.645, 4.705, 19.253], [-4.03, 4.248, 19.85], [-0.062, 2.86, 19.847], [-0.846, 6.998, 19.846], [3.155, 5.609, 19.858], [-6.428, 3.788, 20.423], [1.506, 4.265, 21.234], [5.121, 4.855, 21.236], [-3.585, 2.184, 21.204], [-3.563, 5.449, 22.062], [-1.355, 2.686, 22.031], [-0.012, 5.996, 21.996], [-6.407, 3.79, 22.853]]}, "structure_relaxed_in_r2scan": {"lattice_angstrom": [[6.377, 5.523, 0.0], [-7.971, 2.761, 0.0], [0.378, -1.462, 38.406]], "species": ["As", "Pd", "Pd", "Pd", "Pd", "As", "As", "As", "As", "As", "As", "Ga", "Ga", "Ga", "Ga", "Ga", "Ga", "Ga", "N", "N", "N", "N", "N", "N", "N", "Ga", "Ga", "Ga", "Ga", "Ga", "Ga", "Ga", "N", "N", "N", "N", "N", "N", "N", "Ga", "Ga", "Ga", "Ga", "Ga", "Ga", "Ga", "N", "N", "N", "N", "N", "N", "N", "Ga", "Ga", "Ga", "Ga", "Ga", "Ga", "Ga", "N", "N", "N", "N", "N", "N", "N", "Ga", "Ga", "Ga", "Ga", "Ga", "Ga", "Ga", "N", "N", "N", "N", "N", "N", "N", "Ga", "Ga", "Ga", "Ga", "Ga", "Ga", "Ga", "N", "N", "N", "N", "N", "N", "N", "Ga", "Ga", "Ga", "Ga", "Ga", "Ga", "Ga", "N", "N", "N", "N", "N", "N", "N", "Ga", "Ga", "Ga", "Ga", "Ga", "Ga", "Ga", "N", "N", "N", "N", "N", "N", "N", "Ga", "Ga", "Ga", "Ga", "Ga", "Ga", "Ga", "N", "N", "N", "N", "N", "N", "N", "As", "As", "Pd", "Pd", "Pd", "Pd", "As", "As", "As", "As", "As", "As", "As", "Pd", "Pd", "Pd", "Pd", "As", "As", "As", "As", "As", "As", "As", "As", "Pd", "Pd", "Pd", "Pd", "As", "As", "As", "As", "As", "As", "As", "As"], "cartesian_positions_angstrom": [[-3.622, 1.584, -14.556], [-5.277, 3.395, -15.108], [-1.223, 2.039, -15.098], [1.998, 4.781, -15.076], [-1.968, 6.244, -14.916], [-0.649, 0.039, -13.456], [-0.038, 5.319, -13.389], [-3.214, 5.056, -13.079], [-1.453, 3.341, -13.042], [3.324, 5.309, -13.022], [-5.443, 4.047, -12.748], [0.017, 5.54, -10.829], [-0.042, -0.0, -10.784], [3.158, 5.528, -10.622], [-4.815, 2.813, -10.691], [-1.578, 2.773, -10.655], [1.64, 2.693, -10.706], [-3.159, 5.511, -10.671], [-1.569, 6.451, -10.096], [1.57, 6.481, -10.091], [0.061, 3.694, -10.1], [-1.604, 0.926, -10.055], [-3.184, 3.67, -10.006], [3.2, 3.664, -10.041], [-6.455, 3.649, -9.982], [-1.585, 6.447, -8.123], [1.577, 6.458, -8.113], [0.023, 3.69, -8.122], [-1.589, 0.92, -8.09], [-3.189, 3.677, -8.069], [3.19, 3.67, -8.081], [-6.407, 3.672, -8.057], [-0.0, 5.524, -7.477], [3.176, 5.528, -7.482], [-1.574, 2.765, -7.471], [-3.177, 5.526, -7.465], [-4.791, 2.762, -7.452], [6.357, 5.506, -7.441], [1.594, 2.761, -7.453], [-4.785, 2.76, -5.498], [-3.184, 5.525, -5.506], [-1.587, 2.762, -5.509], [-0.001, 5.522, -5.513], [-0.008, -0.007, -5.493], [1.593, 2.763, -5.499], [3.183, 5.525, -5.514], [-6.381, 3.682, -4.874], [3.191, 3.684, -4.88], [-3.186, 3.682, -4.88], [-1.591, 6.438, -4.872], [-1.6, 0.922, -4.877], [0.001, 3.685, -4.875], [1.591, 6.441, -4.877], [-6.377, 3.682, -2.917], [3.188, 3.682, -2.917], [-3.188, 3.682, -2.917], [-1.594, 6.443, -2.917], [-1.594, 0.92, -2.917], [0.0, 3.682, -2.917], [1.594, 6.443, -2.917], [-4.783, 2.761, -2.277], [-3.188, 5.522, -2.277], [-1.594, 2.761, -2.277], [0.0, 5.522, -2.277], [0.0, 0.0, -2.277], [1.594, 2.761, -2.277], [3.188, 5.522, -2.277], [-4.783, 2.761, -0.32], [-3.188, 5.522, -0.32], [-1.594, 2.761, -0.32], [0.0, 5.522, -0.32], [0.0, 0.0, -0.32], [1.594, 2.761, -0.32], [3.188, 5.522, -0.32], [-6.377, 3.682, 0.32], [3.188, 3.682, 0.32], [-3.188, 3.682, 0.32], [-1.594, 6.443, 0.32], [-1.594, 0.92, 0.32], [0.0, 3.682, 0.32], [1.594, 6.443, 0.32], [-6.377, 3.682, 2.277], [3.188, 3.682, 2.277], [-3.188, 3.682, 2.277], [-1.594, 6.443, 2.277], [-1.594, 0.92, 2.277], [0.0, 3.682, 2.277], [1.594, 6.443, 2.277], [-4.783, 2.761, 2.917], [-3.188, 5.522, 2.917], [-1.594, 2.761, 2.917], [0.0, 5.522, 2.917], [0.0, 0.0, 2.917], [1.594, 2.761, 2.917], [3.188, 5.522, 2.917], [-4.785, 2.756, 4.881], [-3.189, 5.522, 4.881], [-1.599, 2.756, 4.879], [0.001, 5.525, 4.877], [-0.006, -0.005, 4.881], [1.589, 2.76, 4.882], [3.186, 5.528, 4.878], [-6.381, 3.675, 5.499], [3.184, 3.689, 5.489], [-3.191, 3.678, 5.497], [-1.591, 6.439, 5.505], [-1.596, 0.917, 5.516], [-0.01, 3.685, 5.495], [1.593, 6.44, 5.519], [-0.026, 3.691, 7.454], [-6.387, 3.657, 7.461], [3.183, 3.708, 7.448], [-3.188, 3.68, 7.46], [-1.591, 6.428, 7.474], [-1.599, 0.907, 7.493], [1.598, 6.435, 7.495], [1.576, 2.759, 8.009], [-3.21, 5.527, 8.042], [-4.778, 2.766, 8.091], [-1.597, 2.754, 8.1], [-1.596, 8.258, 8.109], [0.004, 5.514, 8.134], [3.184, 5.527, 8.146], [1.591, 2.783, 9.92], [-3.242, 5.53, 10.005], [-4.706, 2.771, 10.057], [-1.636, 2.718, 10.084], [-1.659, 8.181, 10.093], [-0.008, 5.578, 10.132], [3.171, 5.536, 10.178], [-6.394, 3.687, 10.536], [3.114, 3.661, 10.623], [-3.144, 3.726, 10.67], [0.006, 3.64, 10.678], [-1.646, 6.347, 10.712], [-1.561, 0.9, 10.725], [1.578, 6.503, 10.759], [-6.33, 3.817, 12.391], [0.08, 3.584, 12.57], [-2.362, 4.972, 12.5], [2.772, 3.27, 12.734], [-4.774, 1.833, 12.871], [-0.842, 0.955, 12.902], [3.264, 5.634, 13.385], [-2.042, 6.894, 14.025], [-3.348, 3.442, 14.146], [0.245, 7.173, 14.933], [-4.838, 5.164, 14.97], [-0.342, 2.071, 15.021], [3.176, 5.664, 15.791], [0.779, 5.186, 16.348], [-3.224, 6.564, 16.298], [-2.429, 2.436, 16.337], [-6.434, 3.785, 16.317], [-1.607, 4.74, 16.792], [-1.692, 8.002, 17.65], [-4.462, 3.037, 17.669], [1.223, 3.11, 17.697], [1.205, 6.414, 18.502], [3.478, 3.536, 18.463], [-1.6, 1.432, 18.465], [-1.643, 4.703, 19.238], [-4.032, 4.251, 19.836], [-0.051, 2.87, 19.845], [-0.848, 7.004, 19.826], [3.149, 5.622, 19.842], [-6.425, 3.79, 20.393], [1.487, 4.308, 21.22], [5.109, 4.851, 21.203], [-3.572, 2.186, 21.196], [-3.564, 5.443, 22.019], [-1.335, 2.666, 22.013], [-0.043, 6.02, 21.988], [-6.412, 3.791, 22.832]]}}], "run_times": ["structure search with the learned potential PET-MAD, 2 runs (174 atoms): 907 to 915 s each on 16 vCPUs (AMD EPYC).", "r²SCAN relaxation in our DFT code, 2 runs (174 atoms): 169 to 218 s each on 16 vCPUs (AMD EPYC).", "r²SCAN single point in our DFT code (174 atoms): 1,064 s on 16 vCPUs (AMD EPYC).", "r²SCAN single point in our DFT code (174 atoms): 377 s on 16 vCPUs (AMD EPYC)."]}